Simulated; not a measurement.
{"formula": "Ba(ClO4)2", "space_group": "Fddd", "property": "dielectric response", "method": {"name": "r²SCAN perturbation theory, at 0 K", "program": "dft", "known_error": "In our tests against measurements, in r²SCAN, electronic permittivities of main-group and closed-shell compounds were typically 4% too high (65 crystals), and static ones under 20 were 4% off (85, mostly measured at room temperature)."}, "notes": ["The indices and the reflectance, at normal incidence, hold well below the gap and above the vibrations, and the polarisability is by Clausius and Mossotti's relation. A single permittivity is a mean over directions, and the single index and the reflectance follow from the mean electronic permittivity. The principal indices are listed lowest first, and the birefringence is their spread.", "Tensors have x along a and y in the plane of a and b, and a Born tensor is that of the atom at its site's listed position, with a row for each direction of the field. An element's sites are numbered in the structure's order.", "The listed frequencies are harmonic, at Γ and transverse, with each degenerate set given once. Stability away from Γ wasn't calculated.", "The remaining notes are on the crystal's structure and ground state.", "The gap in r²SCAN is typically 20 to 30% too narrow, by our tests."], "structure": {"origin_choice": 2, "cell": {"a": 7.28, "b": 11.703, "c": 14.398}, "sites": [["Ba", "8a", 0.125, 0.125, 0.125], ["Cl", "16f", 0.125, 0.4283, 0.125], ["O", "32h", 0.0318, 0.2478, 0.8557], ["O", "32h", 0.0877, 0.3534, 0.2042]], "relaxed_in": "r²SCAN", "starting_structure": "a measured one from the Crystallography Open Database"}, "values": {"static_permittivity": 7.82, "electronic_permittivity": 2.53, "ionic_permittivity": 5.29, "refractive_index": 1.59, "principal_refractive_indices": [1.573, 1.595, 1.607], "birefringence": 0.033, "reflectance_below_the_gap": 0.052, "electronic_polarisability_Å3_per_formula_unit": 12.4, "static_permittivity_tensor": [[9.13, 0, 0], [0, 7.05, 0], [0, 0, 7.28]], "electronic_permittivity_tensor": [[2.54, 0, 0], [0, 2.58, 0], [0, 0, 2.48]], "born_charges_e": [{"site": "Ba", "mean": 2.97, "tensor": [[3.02, 0, 0], [0, 3.15, 0], [0, 0, 2.74]]}, {"site": "Cl", "mean": 3.51, "tensor": [[3.62, 0, 0.05], [0, 3.55, 0], [-0.02, 0, 3.36]]}, {"site": "O1", "mean": -1.17, "tensor": [[-1.68, -0.64, 0.18], [-0.66, -1.16, 0.14], [0.15, 0.12, -0.69]]}, {"site": "O2", "mean": -1.32, "tensor": [[-0.89, -0.17, 0.29], [-0.15, -1.41, 0.52], [0.33, 0.55, -1.68]]}], "infrared_active_frequencies_cm-1": [75, 79, 89, 99, 111, 145, 154, 163, 164, 185, 431, 472, 599, 609, 610, 616, 634, 949, 1027, 1027, 1138, 1184, 1190], "permittivity_that_each_adds": [1.38, 1.26, 0.03, 0.63, 1.31, 0.11, 0.02, 0.01, 0.0, 0.03, 0.0, 0.0, 0.04, 0.02, 0.0, 0.0, 0.03, 0.02, 0.0, 0.15, 0.11, 0.12, 0.0], "other_optical_frequencies_cm-1": [48, 68, 71, 76, 83, 100, 101, 115, 119, 121, 123, 138, 138, 148, 160, 180, 183, 442, 452, 459, 471, 475, 478, 597, 614, 615, 618, 636, 637, 639, 952, 952, 953, 1025, 1071, 1126, 1142, 1153, 1198, 1207], "highest_polar_longitudinal_frequency_cm-1": 1266}, "ground_state": {"method": "r²SCAN", "program": "dft", "energy_above_hull_meV_per_atom": 81, "magnetic_order": "none"}, "notes_on_the_results": {"notes": ["Of the 5.29 that the ions add to the mean permittivity, 1.38 comes from the vibration at 75 cm⁻¹ (kinetic energy 43% O, 37% Ba and 19% Cl), 1.31 from that at 111 cm⁻¹ (59% Ba, 29% O and 12% Cl) and 1.26 from that at 79 cm⁻¹ (50% Ba, 36% O and 14% Cl). The polar vibrations' mean frequency, weighted by what each adds and taken over inverse squares, is 91 cm⁻¹.", "The lowest optical vibration's kinetic energy is 50% O, 25% Ba and 25% Cl, and the highest one's 55% O and 45% Cl.", "The structure's symmetry forbids piezoelectricity."]}, "run_times": {"this_property": ["r²SCAN DFPT Γ-point phonons, permittivity and Born charges with their ground state (22 atoms, 32 k-points, further k-points of its own for the field's response): 41 s on 16 vCPUs (AMD EPYC)."]}}